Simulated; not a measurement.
{"step": "CH2CHCHC* → CHCHCHC* + H*", "face": "ZrSi₂(021)", "about": "Part of a network of reactions for the thermal atomic layer deposition of ZrSi2 on itself. The slab was cut from the crystal at rev-vdW-DF2's lattice (a = 3.698, b = 14.789, c = 3.674 Å), and is 8.9 Å thick, with its lowest 56% of atoms held and Si outermost. In rev-vdW-DF2 it had the lowest surface energy, by only 2.8%, of 36 endings of 9 low-index faces that aren't polar, each in its smallest cell, at chemical potentials midway between those of the film's equilibria with its two neighbouring solids. In rev-vdW-DF2's tests of this slab with Cl, CO and an adatom, a finer k-mesh than the energies' moved an energy of adsorption by up to 0.02 eV (1.3%), a wider cell (where the site was the same) by 0.03 eV (2.3%), and more held layers by 0.10 eV (7.1%), where the percentages are of those energies' mean size. By rev-vdW-DF2's static energies this ending would take up more Si even at the film's Si-poor limit, so a lone fragment here binds to a face that would probably be partly covered.", "method": "Plane-wave PAW DFT in our DFT code. rev-vdW-DF2 made the structures and vibrations, from starts that learned potentials proposed, and r²SCAN+rVV10, optB88-vdW and RPBE are single points on those structures. optB88-vdW is close kin to rev-vdW-DF2, so their agreement shows little, and RPBE has no dispersion, so it binds large fragments too weakly. A star marks what is adsorbed. Each fragment is alone in its cell on a clean face, where a film that grows is crowded and rough. Energies are electronic, with no zero-point energy unless they say so. The slab is Zr18Si36, with its lowest 30 atoms held, in a cell of 0.92 nm² by 25 Å, with a dipole correction. Its k-mesh is 2×2 shifted for structures and 3×3 for energies, which are extrapolated from a Gaussian smearing of 0.2 eV. Each energy had a search for lower electronic states. rev-vdW-DF2's also tested for a magnet, and the other methods have spin only where it found one. Wavenumbers are with the slab held still, so by the reduced mass the stretch of a bond to one of its atoms is too low, by up to about half where that atom is much the lighter. Reactants and products are each at their lowest found, and apart, from runs that aren't among those timed here. Atoms count as bonded within 1.22 times the sum of their covalent radii plus 0.1 Å, and hollows of different stacking aren't told apart.", "search": "The learned potential PET-MAD began 18 scans and 40 guesses with the bonds half made, and refined the lowest, which it also tried at 24 other places. Another learned potential climbed from 32 copies of the lowest tops. DFT tried 3 of the lowest paths, and a lower one may exist. Moves between sites and conformers are taken to be faster than the step. One calculator jumped between all these structures, which is the likely cause of any warning on its trajectory's energy.", "known_errors": ["Against 15 barriers of small molecules on Ru, Rh, Ir and NiAl, derived from measurements (three are those of functionals that match molecular beams, one of them RPBE), the mean absolute error was 0.41 eV (46% of the mean size) in rev-vdW-DF2, 0.50 (55%) in r²SCAN+rVV10, 0.35 (39%) in optB88-vdW and 0.16 (18%) in RPBE. On average rev-vdW-DF2 put the 7 from the gas 0.56 eV (77%) too low, the 5 splittings on the surface 0.29 eV (31%) too low and the 3 recombinations 0.28 eV (22%) too high. In rev-vdW-DF2, 29 differences between them of over 0.2 eV (0.87 on average) were 58% off, and 86% had the right sign. So rev-vdW-DF2 missed our pass mark (0.2 eV and 25%, with differences under 50% off and 85% right in sign). RPBE met it. Trends between faces are barely tested. No measured case had a halogen, a precursor or a large ligand, or was on Mo or a silicide.", "A random 162 steps were searched again on PET-MAD alone, about three times as hard and from another seed. In rev-vdW-DF2 its top was over 0.1 eV lower (about 14% of a typical barrier) in 24, and that much higher in 11. Only 10 of the lower ones were converged saddles that lead to the products, and those were at most 0.5 eV lower.", "As a test of the program alone, VASP made r²SCAN+rVV10 single points on the same structures for 1099 steps of smaller fragments without spin. Its barriers differed from our DFT code's by a mean 0.004 eV (0.6% of their mean size), and by at most 0.03."], "outcome": "The top is a saddle that was converged on DFT's forces, with a negative curvature along its mode. DFT relaxations from its two sides gave the structures before and after it. Those could stop at 0.05 eV/Å, so either may be a shelf and no true minimum.", "top_above_the_reactants_eV": {"rev-vdW-DF2": 1.0, "r²SCAN+rVV10": 1.22, "optB88-vdW": 1.0, "RPBE": 1.17, "range": "0.22 eV, 20% of their mean size (0.22 eV without RPBE)"}, "reaction_energy_eV": {"rev-vdW-DF2": -0.12, "r²SCAN+rVV10": 0.0, "optB88-vdW": -0.07, "RPBE": 0.2, "range": "0.32 eV, of values near zero (0.12 eV without RPBE)", "signs": "differ, but only by RPBE's"}, "rates": {"about": "By transition-state theory, at kT/h over the highest in free energy of the top and the two sides, with no tunnelling, diffusion or count of equivalent paths. Where two fragments meet, a constant is per site, and is to be multiplied by both coverages. The adsorbate's atoms vibrate harmonically on a rigid slab, with imaginary modes and those under 50 cm⁻¹ raised to that, which understates the entropy of what is loosely bound.", "°C": [200, 300, 400], "forward": {"rev-vdW-DF2_zero_point_change_to_the_top_eV": -0.16, "rev-vdW-DF2_prefactor_over_the_top_at_300_°C_per_s": "2.4e+12", "log10_rate_constant_per_s": {"rev-vdW-DF2": [3.4, 5.0, 6.2], "r²SCAN+rVV10": [1.0, 3.1, 4.5], "optB88-vdW": [3.4, 5.0, 6.2], "RPBE": [1.6, 3.5, 4.9], "range": [2.4, 1.9, 1.7], "range_without_RPBE": [2.4, 1.9, 1.7]}}, "backward": {"rev-vdW-DF2_zero_point_change_to_the_top_eV": -0.07, "rev-vdW-DF2_prefactor_over_the_top_at_300_°C_per_s": "1.7e+13", "log10_rate_constant_per_s": {"rev-vdW-DF2": [2.1, 4.1, 5.5], "r²SCAN+rVV10": [0.9, 3.1, 4.7], "optB88-vdW": [2.5, 4.5, 5.8], "RPBE": [3.6, 5.3, 6.5], "range": [2.7, 2.2, 1.8], "range_without_RPBE": [1.6, 1.4, 1.1]}}}, "in_rev-vdW-DF2": {"apart": {"CH2CHCHC*": "C to 2 Si and 2 Zr; C to 1 Si and 1 Zr", "CHCHCHC*": "C to 2 Si and 2 Zr; C to 1 Zr (×2); C to 1 Si and 2 Zr; H to 1 Zr", "H*": "H to 1 Si and 1 Zr"}, "along_the_path": {"before": {"eV_against_the_top_on_the_structures_mesh": -0.85, "parting_C6–H8_Å": 1.14, "bonded": "C to 1 Si and 2 Zr; C to 1 Si and 1 Zr; H to 1 Zr"}, "top": {"eV_against_the_top_on_the_structures_mesh": 0.0, "parting_C6–H8_Å": 1.79, "bonded": "C to 1 Si and 2 Zr; C to 1 Si and 1 Zr; H to 1 Si and 1 Zr"}, "after": {"eV_against_the_top_on_the_structures_mesh": -0.26, "parting_C6–H8_Å": 2.67, "bonded": "C to 1 Si and 2 Zr; C to 1 Si and 1 Zr; H to 1 Si and 2 Zr"}}, "at_the_top": {"bonds_to_the_slab_Å": {"C1–Si(s)": [1.81], "C1–Zr(s)": [2.36, 2.36], "C6–Si(s)": [1.92], "C6–Zr(s)": [2.5], "H8–Si(s)": [1.88], "H8–Zr(s)": [2.0]}, "own_bonds_Å": {"C1–C2": 1.43, "C2–H3": 1.1, "C2–C4": 1.37, "C4–H5": 1.1, "C4–C6": 1.45, "C6–H7": 1.1}, "bader_charge_e": -2.43, "bader_charges_e": {"C1": -1.38, "C2": -0.0, "H3": 0.03, "C4": -0.02, "H5": 0.03, "C6": -0.85, "H7": 0.04, "H8": -0.26}, "work_function_eV": {"clean": 4.95, "with_it": 4.59}, "d_band_centre_of_the_bonded_atoms_when_clean_eV": 1.31, "largest_move_of_a_slab_atom_Å": 0.21, "wavenumbers_cm-1": "904i 125 211 260 311 349 414 491 558 596 720 773 877 896 1007 1109 1162 1189 1346 1357 1463 2940 3011 3041", "structure_Å": "C1 0.00 0.00 0.48; C2 0.53 -0.48 1.72; H3 0.88 0.22 2.49; C4 0.57 -1.83 1.96; H5 0.90 -2.21 2.93; C6 0.16 -2.76 0.92; H7 -0.16 -3.75 1.29; H8 -1.57 -2.50 0.55; Zr(s) 1.20 1.36 -1.03; Zr(s) -0.80 -1.59 -1.07; Si(s) -1.44 1.03 0.09; Si(s) 1.39 -3.17 -0.49; Si(s) -3.34 -2.10 0.06"}}, "run_times": ["a search for a fragment's poses with the learned potential PET-MAD (62 atoms): 259 s on 16 vCPUs (AMD EPYC).", "a search for a step's saddles with the learned potential PET-MAD (62 atoms): 758 s on 16 vCPUs (AMD EPYC).", "rev-vdW-DF2 search for a saddle and its ends in our DFT code, with the learned potential PET-MAD choosing the steps, 2 runs (62 atoms): 294 to 522 s each on 16 vCPUs (AMD EPYC, Intel Xeon).", "rev-vdW-DF2 relaxation of a slab in our DFT code (54 atoms): 18 s on 16 vCPUs (AMD EPYC).", "rev-vdW-DF2 single point on a slab in our DFT code, with a search for lower electronic states, 3 runs (54 to 62 atoms): 11 to 161 s each on 16 vCPUs (AMD EPYC, Intel Xeon).", "r²SCAN+rVV10 single point on a slab in our DFT code, with a search for lower electronic states, 2 runs (54 to 62 atoms): 66 to 105 s each on 16 vCPUs (AMD EPYC, Intel Xeon).", "optB88-vdW single point on a slab in our DFT code, with a search for lower electronic states, 2 runs (54 to 62 atoms): 50 to 55 s each on 16 vCPUs (Intel Xeon).", "RPBE single point on a slab in our DFT code, with a search for lower electronic states, 2 runs (54 to 62 atoms): 16 to 67 s each on 16 vCPUs (AMD EPYC, Intel Xeon).", "searches for saddles and their ends with a learned potential, and not DFT (62 atoms): 7 s on one shared H100.", "rev-vdW-DF2 force constants of an adsorbate by finite differences in our DFT code, 2 runs (62 atoms): 223 to 388 s each on 16 vCPUs (Intel Xeon)."]}